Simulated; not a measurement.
{"formula": "C12H8Cl2CuN4", "space_group": "P2_1/c", "property": "orbital make-up of the electronic states", "method": {"name": "r²SCAN+rVV10, with Löwdin's projections of the states", "program": "our DFT code", "known_error": "In our tests on 61 crystals, our DFT code and VASP agreed within 0.05 eV on a centre and 1 point on a share nine times in ten, but another choice of orbitals often changes a share by 10 to 60% of itself, and typically moves a centre by 0.1 eV, or by 0.3 for an early metal's d and 0.7 for a metal's p."}, "notes": ["Our DFT code projects the states on free atoms' orbitals, made orthogonal by Löwdin's method, and our own script averages over energy, so counts and shares are approximate.", "A shell's centre is the mean energy of the middle 80% of its filled states, over all its element's atoms, and its marks are the means around their 10% and 90% points. Its count includes its share of the bonds, so a formally empty shell has one too.", "Energies are from the valence-band top, and states are counted down to −12 eV. A shell may have gaps between its marks, so its centre is a mean and needn't be a level. Weight in a distant band can pull a mark far out, and the centre too.", "The shares of the highest filled and the lowest empty state are means over any states that are degenerate with them. Those within 0.3 eV can differ, since a flatter band nearby can outweigh that state.", "The rest of the states lies in shells that aren't named, such as most elements' outer s, or in no orbital, as between the atoms. Most metals' empty p shells aren't projected on, so their neighbours' counts and shares take in part of that weight.", "The remaining notes are on the crystal's structure and ground state.", "Without a U, the gap in r²SCAN+rVV10 of a compound with moments on an open d shell can be several times too narrow.", "r²SCAN+rVV10 can choose the wrong magnetic order, or give one to a crystal that really has none."], "caution": "Some of these results are doubtful; see the notes after them.", "values": {"filled_shells": {"Cu 3d": {"electrons_per_atom": 9.3, "centre_eV": -2.12, "lower_mark_eV": -3.9, "upper_mark_eV": -0.5}, "C 2p": {"electrons_per_atom": 2.6, "centre_eV": -5.59, "lower_mark_eV": -9.9, "upper_mark_eV": -2.2}, "N 2p": {"electrons_per_atom": 3.4, "centre_eV": -4.26, "lower_mark_eV": -7.3, "upper_mark_eV": -2.3}, "H 1s": {"electrons_per_atom": 0.7, "centre_eV": -6.49, "lower_mark_eV": -10.2, "upper_mark_eV": -4.0}, "Cl 3p": {"electrons_per_atom": 5.6, "centre_eV": -1.78, "lower_mark_eV": -3.6, "upper_mark_eV": -0.5}}, "shares_within_0.3_eV_of_the_valence_band_top_percent": {"Cl 3p": 44, "Cu 3d": 40, "N 2p": 9, "C 2p": 2, "H 1s": 1, "the rest": 5}, "shares_within_0.3_eV_of_the_conduction_band_bottom_percent": {"Cu 3d": 54, "Cl 3p": 24, "N 2p": 12, "C 2p": 2, "H 1s": 1, "the rest": 7}, "shares_of_the_highest_filled_state_percent": {"Cl 3p": 54, "Cu 3d": 27, "N 2p": 11, "C 2p": 3, "H 1s": 1, "the rest": 5}, "shares_of_the_lowest_empty_state_percent": {"Cu 3d": 54, "Cl 3p": 22, "N 2p": 12, "C 2p": 2, "H 1s": 2, "the rest": 7}}, "structure": {"cell": {"a": 3.659, "b": 13.308, "c": 12.729, "beta": 96.04}, "sites": [["Cu", "2a", 0, 0, 0], ["C", "4e", 0.0265, 0.163, 0.3693], ["C", "4e", 0.1125, 0.7406, 0.1956], ["C", "4e", 0.1233, 0.6624, 0.6562], ["C", "4e", 0.1144, 0.2149, 0.0098], ["C", "4e", 0.1438, 0.1863, 0.4746], ["C", "4e", 0.3007, 0.114, 0.5484], ["N", "4e", 0.012, 0.6412, 0.5548], ["N", "4e", 0.4391, 0.0589, 0.6105], ["H", "4e", 0.0441, 0.087, 0.3396], ["H", "4e", 0.2119, 0.7254, 0.2771], ["H", "4e", 0.2006, 0.1939, 0.0907], ["H", "4e", 0.2229, 0.5996, 0.7053], ["Cl", "4e", 0.3453, 0.545, 0.3677]], "relaxed_in": "r²SCAN+rVV10", "starting_structure": "a measured one from the Crystallography Open Database"}, "ground_state": {"method": "r²SCAN+rVV10", "program": "our DFT code", "energy_above_hull_meV_per_atom": 309, "magnetic_order": "antiferromagnetic"}, "notes_on_the_results": {"notes": ["What a shell has below the lowest energy that is counted, as in the 2s bands of N, O and F, is left out, so its count can be short. That limit may run through a band here, so the marks and centres of H 1s may depend on it.", "The remaining notes are on the crystal's structure and ground state.", "Its volume ends 6% smaller than in the measured structure from which it began. The calculation leaves out thermal and zero-point expansion."]}, "run_times": {"this_property": ["Our DFT code, r²SCAN+rVV10 single point with density of states (108 atoms, 36 k-points, 200-point k-mesh for the density of states, spin-polarised): 14 min on 16 vCPUs (AMD EPYC)."]}}